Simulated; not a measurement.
{"formula": "C18H14MnN8O4", "space_group": "P-1", "property": "effective masses", "method": {"name": "r²SCAN+rVV10 without spin–orbit coupling or phonons, as the bare bands' conductivity masses, averaged over each edge's carriers at 300 K", "program": "The DFT code and BoltzTraP2 26.3.1", "known_error": "We have no test on magnets or on bands as narrow as its electrons' and holes', whose masses depend strongly on the functional, and whose real carriers often hop as small polarons."}, "notes": ["A carrier's mass is the harmonic mean over directions.", "The distance to the next band is the least at one k-point, among the states within 0.1 eV of the edge.", "A density-of-states mass is that of one band with both spins which would hold as many carriers.", "The moments are held in their order, which a real crystal may have lost at 300 K. Another order, even of nearly the same energy, can halve or double a heavy mass.", "Values are capped at 50 mₑ. A heavier mass is only rough, and the interpolation's noise can make it far too light.", "Coordinates of k are in the reciprocal axes of the conventional cell.", "The remaining notes are on the crystal's structure and ground state.", "Without a U, the gap in r²SCAN+rVV10 of a compound with moments on an open d shell can be several times too narrow.", "r²SCAN+rVV10 can choose the wrong magnetic order, or give one to a crystal that really has none."], "caution": "The crystal's structure or ground state is in some doubt; see the notes after the results.", "structure": {"cell": {"a": 8.066, "b": 8.013, "c": 9.123, "alpha": 85.81, "beta": 70.74, "gamma": 68.36}, "sites": [["Mn", "1a", 0, 0, 0], ["C", "2i", 0.0981, 0.4925, 0.6945], ["C", "2i", 0.1852, 0.5665, 0.0523], ["C", "2i", 0.2358, 0.3187, 0.2315], ["C", "2i", 0.2649, 0.5279, 0.5831], ["C", "2i", 0.2849, 0.3921, 0.0843], ["C", "2i", 0.2858, 0.0853, 0.4144], ["C", "2i", 0.36, 0.1656, 0.2791], ["C", "2i", 0.4433, 0.298, 0.9575], ["C", "2i", 0.4471, 0.9106, 0.8007], ["O", "2i", 0.055, 0.0254, 0.2135], ["O", "2i", 0.0699, 0.3894, 0.3402], ["N", "2i", 0.1076, 0.7086, 0.0169], ["N", "2i", 0.2215, 0.0205, 0.5255], ["N", "2i", 0.2863, 0.9756, 0.8656], ["N", "2i", 0.4297, 0.7717, 0.1521], ["H", "2i", 0.0408, 0.9879, 0.6914], ["H", "2i", 0.0805, 0.5235, 0.8141], ["H", "2i", 0.1091, 0.3542, 0.6809], ["H", "2i", 0.1766, 0.9369, 0.214], ["H", "2i", 0.2552, 0.6646, 0.6015], ["H", "2i", 0.2763, 0.5078, 0.4627], ["H", "2i", 0.3925, 0.4332, 0.6026]], "relaxed_in": "r²SCAN+rVV10", "starting_structure": "a measured one from the Crystallography Open Database"}, "values": {"electron_mass_mₑ": 4.1, "electron_masses_by_direction_mₑ": {"at 9° from [1−10]": 2.0, "at 8° from [110]": 4.8, "at 2° from the normal to the ab plane": "over 50"}, "electron_density_of_states_mass_mₑ": 2.8, "effective_density_of_conduction_states_at_300_K_per_cm3": 1.2e+20, "conduction_bottom_at": "zone-boundary point k = (0.5, 0.5, 0.5)", "distance_to_the_next_conduction_band_of_its_spin_eV": 0.21, "distance_to_the_conduction_bottom_of_the_other_spin_eV": 0.24, "hole_mass_mₑ": "over 50", "hole_masses_by_direction_mₑ": {"at 15° from [1−10]": 42, "at 18° from [110]": "over 50", "at 10° from the normal to the ab plane": "over 50"}, "hole_density_of_states_mass_mₑ": 11, "effective_density_of_valence_states_at_300_K_per_cm3": 9.3e+20, "valence_top_at": "zone-boundary point k = (0.5, 0, 0.5)", "distance_to_the_next_valence_band_of_its_spin_eV": 0.08, "distance_to_the_valence_top_of_the_other_spin_eV": 0.8}, "ground_state": {"method": "r²SCAN+rVV10", "program": "dft", "energy_above_hull_meV_per_atom": 344, "magnetic_order": "ferromagnetic", "kind_of_order_is_decided_in_this_method": false}, "notes_on_the_results": {"notes": ["Electrons, whose edge lies at the zone-boundary point k = (0.5, 0.5, 0.5): 1.98 mₑ at 9° from [1−10], 4.75 at 8° from [110] and 65 at 2° from the normal to the ab plane, with a harmonic mean of 4.10. Their density-of-states mass, that of one band with both spins which would hold as many carriers as all their valleys do, is 2.81 mₑ. At the edge's own wavevector, the next band of its spin lies 0.55 eV higher. Among the states within 0.1 eV of the edge, that vertical distance falls to about 0.21 eV. The other spin's edge lies about 0.24 eV higher.", "Holes, whose edge lies at the zone-boundary point k = (0.5, 0, 0.5): 42.3 mₑ at 15° from [1−10], 160 at 18° from [110] and 370 at 10° from the normal to the ab plane, with a harmonic mean of 92. Their density-of-states mass, that of one band with both spins which would hold as many carriers as all their valleys do, is 11.1 mₑ. At the edge's own wavevector, the next band of its spin lies 0.17 eV lower. Among the states within 0.1 eV of the edge, that vertical distance falls to about 0.08 eV. The other spin's edge lies about 0.80 eV lower.", "The remaining notes are on the crystal's structure and ground state.", "Its volume ends 8% smaller than in the measured structure from which it began. The calculation leaves out thermal and zero-point expansion.", "The magnetic order is undecided, since the lowest states are too close to rank with confidence. The spins lie 8.0 Å or more apart and hardly couple, so they would be paramagnetic at all but the lowest temperatures.", "The gap depends on the order: in r²SCAN+rVV10 and on the same k-points, another state, with opposed spins and no net moment, has a gap that is 0.07 eV wider."]}, "run_times": {"this_property": ["r²SCAN+rVV10 single point with band energies, 4 runs (45 atoms, 100 k-points, spin-polarised): from 56 s (bands at 61 k-points) to 2.0 min (bands at 298 k-points) on 16 vCPUs (AMD EPYC), summing to 6.5 min.", "BoltzTraP2, band interpolation and Boltzmann transport (45 atoms, 7 bands, 319 irreducible k-points): 2 s on 4 vCPUs (Intel Xeon).", "Together these used 1.7 vCPU-hours."]}}